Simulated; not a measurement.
{"formula": "C28H28O2P2", "space_group": "P-1", "property": "effective masses", "method": {"name": "r²SCAN+rVV10 without spin–orbit coupling or phonons, as the bare bands' conductivity masses, averaged over each edge's carriers at 300 K", "program": "The DFT code and BoltzTraP2 26.3.1"}, "notes": ["A carrier's mass is the harmonic mean over directions.", "The distance to the next band is the least at one k-point, among the states within 0.1 eV of the edge.", "Coordinates of k are in the reciprocal axes of the conventional cell.", "The remaining notes are on the crystal's structure and ground state.", "In a crystal of molecules, the gap in r²SCAN+rVV10 was typically 35 to 45% narrower than by G₀W₀ in our tests."], "structure": {"cell": {"a": 5.741, "b": 8.686, "c": 12.201, "alpha": 100.1, "beta": 103.27, "gamma": 104.79}, "sites": [["C", "2i", 0.0263, 0.2645, 0.1308], ["C", "2i", 0.0461, 0.4478, 0.4581], ["C", "2i", 0.0646, 0.6968, 0.9732], ["C", "2i", 0.079, 0.1854, 0.7473], ["C", "2i", 0.0925, 0.7352, 0.5659], ["C", "2i", 0.1382, 0.8049, 0.8104], ["C", "2i", 0.166, 0.0664, 0.6912], ["C", "2i", 0.1916, 0.3511, 0.7575], ["C", "2i", 0.3221, 0.7296, 0.02], ["C", "2i", 0.3681, 0.1153, 0.6461], ["C", "2i", 0.3967, 0.8361, 0.8568], ["C", "2i", 0.3885, 0.3989, 0.7095], ["C", "2i", 0.4768, 0.2812, 0.6544], ["C", "2i", 0.4871, 0.7996, 0.9618], ["H", "2i", 0.0187, 0.4857, 0.3763], ["H", "2i", 0.0492, 0.7798, 0.4873], ["H", "2i", 0.0659, 0.3589, 0.9827], ["H", "2i", 0.0799, 0.8531, 0.2189], ["H", "2i", 0.1241, 0.4433, 0.8011], ["H", "2i", 0.2257, 0.2872, 0.1675], ["H", "2i", 0.2486, 0.4705, 0.493], ["H", "2i", 0.2968, 0.7587, 0.5953], ["H", "2i", 0.3121, 0.1711, -0.0001], ["H", "2i", 0.395, 0.7018, 0.1019], ["H", "2i", 0.372, 0.6823, 0.3839], ["H", "2i", 0.441, 0.0251, 0.6041], ["H", "2i", 0.4698, 0.5275, 0.7128], ["H", "2i", 0.5269, 0.8894, 0.8115], ["P", "2i", -0.0018, 0.1468, 0.3236], ["O", "2i", 0.2753, 0.1789, 0.3444]], "relaxed_in": "r²SCAN+rVV10", "starting_structure": "a measured one from the Crystallography Open Database"}, "values": {"electron_mass_mₑ": 4.4, "electron_masses_by_direction_mₑ": {"at 2° from [110]": 1.9, "at 34° from [1−11]": 11, "at 12° from [011]": 15}, "electron_density_of_states_mass_mₑ": 7.7, "effective_density_of_conduction_states_at_300_K_per_cm3": 5.4e+20, "conduction_bottom_at": "near k = (−0.42, 0.33, 0.18)", "distance_to_the_next_conduction_band_eV": 0.04, "hole_mass_mₑ": 7.7, "hole_masses_by_direction_mₑ": {"at 25° from the normal to the bc plane": 4.4, "at 14° from [1−10]": 7.9, "at 16° from c": 29}, "hole_density_of_states_mass_mₑ": 7.5, "effective_density_of_valence_states_at_300_K_per_cm3": 5.2e+20, "valence_top_at": "near k = (0.48, −0.4, 0.29)", "distance_to_the_next_valence_band_eV": 0.0}, "ground_state": {"method": "r²SCAN+rVV10", "program": "dft", "energy_above_hull_meV_per_atom": 129, "magnetic_order": "none"}, "notes_on_the_results": {"notes": ["The remaining notes are on the crystal's structure and ground state.", "Its volume ends 6% smaller than in the measured structure from which it began. The calculation leaves out thermal and zero-point expansion."], "on_the_method": {"known_error": "We have no test on crystals of molecules or on bands as narrow as its electrons' and holes', whose masses depend strongly on the functional, and whose real carriers often hop as small polarons."}}, "run_times": {"this_property": ["r²SCAN+rVV10 single point with band energies, 6 runs (60 atoms, 24 k-points): from 6 s (bands at 2 k-points) to 38 s (bands at 320 k-points) on 16 vCPUs, summing to 2.6 min.", "BoltzTraP2, band interpolation and Boltzmann transport (60 atoms, 14 bands, 509 irreducible k-points): 6 s on 4 vCPUs (Intel Xeon).", "Together these used 42 vCPU-minutes."]}}